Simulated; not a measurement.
{"formula": "Y2Fe12Co5", "space_group": "R-3m", "property": "relaxed structure and formation energy", "method": {"name": "r²SCAN", "program": "dft", "known_error": "On magnetic metals in our tests, it missed measured formation enthalpies by 0.08 eV per atom and volumes by 2% on average. Its competing phases and elements may have used any of our builds. Put on one zero, their energies agreed within 0.13 meV per atom in nine of ten, but about one magnetic run in fifty ended in another state."}, "notes": ["A learned potential took the relaxation's first steps, and DFT finished it. No distortion of lower symmetry was looked for, except any that an order of spins or orbitals brings, so the crystal may be unstable against one.", "The hull is built from a list of measured and predicted phases of these elements, in the same method. Most of those were relaxed by a learned potential and then loosely by DFT, which in a few left the potential's cell as it was.", "In our tests the cohesive energies of 22 transition metals missed by 0.4 eV per atom on average, and a compound carries its elements' errors in proportion.", "The states at the Fermi level are averaged over about 0.1 eV.", "A label such as Fe1 counts that element's sites, in the structure's order.", "The formation energy is relative to hcp Y (ferromagnetic in r²SCAN, unlike the real metal; the moments lower that metal by about 40 meV per Y atom), ferromagnetic bcc Fe and ferromagnetic fcc Co (lower in r²SCAN than its usual form).", "Our list of phases has no other structure of this formula, so none was compared.", "r²SCAN puts the magnetic metals Cr, Fe and Co too low in energy beside many of their compounds, so one that has been made can seem unstable, most of all where that element is among its competing phases. In our tests, the formation energies of CoSb, Co₂P, Zr₂Co, HfCo₂, FeGe, FeSi and Cr₃Si lay about 0.1 to 0.2 eV per atom above measured ones, but those of Pt's alloys with Cr or Fe (CrPt₃, FePt, FePt₃ and Fe₃Pt) lay about as far below.", "r²SCAN can give a metal moments that are too large, or that the real one lacks, and can choose the wrong order."], "structure": {"cell": {"a": 8.487, "c": 12.338}, "sites": [["Y", "6c", 0, 0, 0.346], ["Fe", "18f", 0.295, 0, 0], ["Fe", "18h", 0.1621, 0.8379, 0.1746], ["Co", "6c", 0, 0, 0.0926], ["Co", "9d", 0.5, 0, 0.5]], "relaxed_in": "r²SCAN", "before_relaxation": {"source": "a calculated one from the Alexandria database", "space_group": "R-3m", "cell": {"a": 8.439, "c": 12.357}, "sites": [["Y", "6c", 0, 0, 0.3441], ["Fe", "18f", 0.2962, 0, 0], ["Fe", "18h", 0.1638, 0.8362, 0.1751], ["Co", "6c", 0, 0, 0.0932], ["Co", "9d", 0.5, 0, 0.5]]}}, "values": {"formation_energy_eV_per_atom": -0.048, "energy_above_hull_meV_per_atom": 86, "cohesive_energy_eV_per_atom": 4.67, "band_gap_eV": 0.0, "states_at_fermi_level_per_eV_per_atom": 0.67, "unenhanced_sommerfeld_coefficient_mJ_per_K2_per_mol_of_atoms": 1.57, "density_g_per_cm3": 7.4, "volume_Å3_per_atom": 13.5, "magnetic_order": "ferromagnetic", "kind_of_order_is_decided_in_this_method": true, "net_moment_μB_per_formula_unit": 39.59, "dimensions_of_bonding": 3, "is_polar": false, "nearest_neighbours_Å": {"Co–Co": 2.29, "Fe–Co": 2.42, "Y–Fe": 3.01}, "neighbours": {"Y": "15 Fe at 3.01 to 3.21 Å, 4 Co (1 at 3.13 and 3 at 3.30 Å) and 1 Y at 3.80 Å", "Fe1": "4 Co (2 at 2.42 and 2 at 2.75 Å), 6 Fe (4 at 2.50 and 2 at 2.62 Å) and 2 Y at 3.01 Å [distorted icosahedron]", "Fe2": "3 Co (2 at 2.42 and 1 at 2.59 Å), 6 Fe (2 at 2.50, 2 at 2.53 and 2 at 2.62 Å) and 3 Y (1 at 3.10, 1 at 3.19 and 1 at 3.21 Å) [distorted icosahedron]", "Co1": "4 Co (1 at 2.29 and 3 at 2.61 Å), 9 Fe (3 at 2.59 and 6 at 2.75 Å) and 1 Y at 3.13 Å", "Co2": "8 Fe at 2.42 Å, 2 Co at 2.61 Å and 2 Y at 3.30 Å [icosahedron]"}, "lowest_mixture_of_other_formulas": [{"formula": "Fe5Co2", "space_group": "R-3m", "share_of_atoms": 0.81, "formation_energy_eV_per_atom": -0.146, "structure_is_from": "Alexandria"}, {"formula": "Y", "share_of_atoms": 0.105}, {"formula": "Fe5Co3", "space_group": "Im-3m", "share_of_atoms": 0.084, "formation_energy_eV_per_atom": -0.182, "structure_is_from": "the Materials Project"}], "energy_above_that_mixture_meV_per_atom": 86}, "notes_on_the_results": {"notes": ["The relaxed crystal is itself among the listed phases, one from Alexandria."]}, "run_times": {"relaxation_and_ground_state": ["The learned potential PET-OMat, first guess at the structure, which DFT may not use (19 atoms): 10 s on 4 vCPUs (AMD EPYC).", "r²SCAN single point, 2 runs (19 atoms, spin-polarised): 15 s (50 k-points) and 30 s (196 k-points, light settings) on 16 vCPUs (AMD EPYC).", "r²SCAN relaxation, 2 runs (19 atoms, 175 k-points, spin-polarised): 34 s (7 steps) and 34 s (5 steps) on 16 vCPUs.", "r²SCAN relaxation, 2 runs (19 atoms, 175 k-points, spin-polarised): 5 s (5 steps) and 5 s (6 steps) on one H100 GPU.", "r²SCAN single point, 13 runs: from 20 s (19 atoms, 196 k-points, light settings) to 2.6 min (38 atoms, 98 k-points, spin-polarised, light settings) on 4 vCPUs, summing to 18 min.", "r²SCAN single point, 7 runs (spin-polarised, light settings): from 11 s to 59 s (both of those: 19 atoms, 196 k-points) on 16 vCPUs, summing to 3.4 min.", "r²SCAN single point with band energies (19 atoms, 400 k-points, bands at 110 k-points, spin-polarised): 4 s on one H100 GPU.", "Together these used 2.6 vCPU-hours and 14 s of an H100."]}}